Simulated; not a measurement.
{"material": "amorphous Zn₀.₉Sr₀.₁O₁ on GaN", "family": "amorphous insulators on GaN and silicon carbide", "design": {"channel": "GaN", "host": "Zn", "guest": "Sr", "share": 0.1, "nitrogen": 0}, "what": "one cell of amorphous Zn₀.₉Sr₀.₁O₁", "formula": "Sr7Zn61O68", "method": "Quenched from the melt with the learned potential PET-MAD, which also gave the vibrations, and relaxed with its cell in r²SCAN (our DFT code). The gap with vibrations is from one snapshot, so its difference from the gap at rest is noisy. A gap is at Γ. It passes over one filled level for every 20 anions, and up to as many empty ones that are spread over fewer than ten atoms. The optical permittivity is from r²SCAN in VASP.", "check_against_measurements": {"summary": "Barriers for holes were compared with 18 photoemission values from three groups, mostly of simple oxides on GaN. A change of insulator within one group's values was 0.63 eV off, against 1.03 eV for predicting no change, but among the metal oxides alone it was hardly better than predicting no change. Barriers for electrons failed the same check (1.6 eV off, no better than no change), and oxynitrides, the interface's own dipole and the other properties are unchecked.", "properties": {"barrier for holes": {"bar": "missed, with an error in a change of 0.63 eV, where 0.5 was allowed and predicting no change gives 1.03", "least_change_taken_as_resolved": "0.65 eV"}}, "failed": {"barrier for electrons": "an error in a change of 1.63 eV, against a bar of 0.50 and 1.60 for predicting no change"}}, "known_limit": "Against 12 measured cases on GaN and SiC, ten of this method's conduction edges were within about 0.8 eV, as often high as low. MgO's was about 3 eV too low, and that of an oxide of Al and Ti 1.5 eV too high. So a change in the barrier for electrons between insulators was no better than predicting none.", "caveats": ["By our own rule, a cell is partly crystallised if its cations' strongest Bragg peak is over half a perfect crystal's. Glassy ones have 0.15 to 0.4 of it, and some lie between.", "The hybrid's gaps of these glasses can miss those of real films by about 2 eV either way. Silica's is 9.9 eV against a measured 8.9 (Afanas'ev and Stesmans, 2000), and MgO's barriers on GaN are 2.3 eV for holes and 0.1 for electrons, against a measured 1.2 and 2.8 (Supardan and colleagues, 2019)."], "quench_ps": 14.7, "partly_crystallised": false, "density_g_cm3": 5.133, "optical_permittivity_zz": 4.013, "gap_ev": {"r2scan": 1.417, "hse06": 2.603, "dielectric_dependent_pbe0": 3.316, "dielectric_dependent_pbe0_with_vibrations": 3.242}, "cations": {"Sr": {"anions_around": 6.0, "median_bond_angstrom": 2.539}, "Zn": {"anions_around": 3.803, "median_bond_angstrom": 1.968}}, "largest_force_left_ev_angstrom": 0.017, "structure_from_learned_potential": {"lattice_angstrom": [[12.276, 0.0, 0.0], [0.0, 12.276, 0.0], [0.0, 0.0, 12.276]], "sites_fractional": [["Zn", 0.0822, 0.8934, 0.999], ["O", 0.7898, 0.1204, 0.6223], ["Zn", 0.2209, 0.7226, 0.8632], ["O", 0.3308, 0.3717, 0.9362], ["O", 0.8407, 0.792, 0.3896], ["Zn", 0.3933, 0.7059, 0.691], ["O", 0.0771, 0.4287, 0.6254], ["Zn", 0.9787, 0.312, 0.9085], ["Zn", 0.3674, 0.4733, 0.8198], ["O", 0.34, 0.3485, 0.7034], ["O", 0.6801, 0.478, 0.403], ["Zn", 0.0485, 0.4838, 0.7696], ["Zn", 0.567, 0.3815, 0.938], ["Zn", 0.8657, 0.748, 0.5474], ["O", 0.3319, 0.8316, 0.8987], ["O", 0.7183, 0.4346, 0.6585], ["Zn", 0.4707, 0.9781, 0.6767], ["Zn", 0.5993, 0.1226, 0.8762], ["O", 0.5572, 0.284, 0.5582], ["Zn", 0.4874, 0.8462, 0.8695], ["O", 0.9137, 0.2413, 0.0264], ["O", 0.7338, 0.0388, 0.8273], ["Zn", 0.0996, 0.4913, 0.2779], ["O", 0.3219, 0.7424, 0.3474], ["Zn", 0.3634, 0.2391, 0.0107], ["O", 0.0287, 0.208, 0.5113], ["O", 0.0495, 0.427, 0.1379], ["O", 0.7312, 0.3902, 0.9346], ["O", 0.3477, 0.0761, 0.6737], ["Zn", 0.5221, 0.4899, 0.4297], ["Zn", 0.0237, 0.2823, 0.6552], ["Zn", 0.846, 0.8058, 0.0861], ["O", 0.5255, 0.2293, 0.9834], ["Sr", 0.5434, 0.9774, 0.359], ["O", 0.2533, 0.5016, 0.2463], ["O", 0.7018, 0.6323, 0.7646], ["Zn", 0.4804, 0.6339, 0.0186], ["Zn", 0.7768, 0.1882, 0.2916], ["Zn", 0.8753, 0.1657, 0.5038], ["Zn", 0.6346, 0.1635, 0.6168], ["O", 0.5234, 0.4602, 0.8028], ["Zn", 0.7666, 0.7691, 0.7783], ["O", 0.5919, 0.0088, 0.5832], ["Zn", 0.0895, 0.3155, 0.4169], ["Zn", 0.8562, 0.1339, 0.7666], ["O", 0.2966, 0.759, 0.5761], ["Zn", 0.1754, 0.6912, 0.3639], ["Zn", 0.0884, 0.1063, 0.8741], ["Zn", 0.8234, 0.4156, 0.3497], ["O", 0.6948, 0.198, 0.1517], ["Zn", 0.8223, 0.5543, 0.6844], ["O", 0.7216, 0.7352, 0.1486], ["Zn", 0.287, 0.1416, 0.2906], ["Zn", 0.966, 0.7598, 0.307], ["Sr", 0.2686, 0.9241, 0.4508], ["O", 0.0014, 0.799, 0.614], ["Sr", 0.6829, 0.6704, 0.335], ["O", 0.1327, 0.6103, 0.491], ["O", 0.9262, 0.0211, 0.4395], ["O", 0.9641, 0.0218, 0.8106], ["Zn", 0.0019, 0.5243, 0.5162], ["Zn", 0.6024, 0.8133, 0.5859], ["O", 0.8235, 0.9807, 0.0674], ["O", 0.0679, 0.0527, 0.0212], ["O", 0.2274, 0.2737, 0.3691], ["O", 0.0849, 0.8219, 0.858], ["Zn", 0.9699, 0.3023, 0.1721], ["Zn", 0.5433, 0.2366, 0.1421], ["Zn", 0.0218, 0.9191, 0.5032], ["Sr", 0.2125, 0.4842, 0.042], ["O", 0.9365, 0.1689, 0.2423], ["O", 0.2981, 0.6085, 0.7755], ["Zn", 0.5026, 0.3288, 0.7074], ["Zn", 0.693, 0.0313, 0.1435], ["O", 0.5578, 0.7934, 0.4413], ["Zn", 0.9323, 0.0929, 0.0944], ["O", 0.5612, 0.9516, 0.1578], ["Zn", 0.7447, 0.3405, 0.7834], ["O", 0.8243, 0.4052, 0.1882], ["Zn", 0.4244, 0.7095, 0.4657], ["Zn", 0.9154, 0.512, 0.1229], ["O", 0.4657, 0.3352, 0.2264], ["O", 0.9363, 0.5826, 0.7923], ["O", 0.1357, 0.9615, 0.6052], ["O", 0.7221, 0.0399, 0.3082], ["Zn", 0.0597, 0.6895, 0.1042], ["Zn", 0.1164, 0.9132, 0.2328], ["Sr", 0.726, 0.6, 0.963], ["Zn", 0.2228, 0.065, 0.072], ["O", 0.0592, 0.6458, 0.2552], ["O", 0.3151, 0.1658, 0.1387], ["O", 0.3818, 0.0735, 0.3953], ["Zn", 0.9814, 0.692, 0.895], ["Zn", 0.8151, 0.9402, 0.3663], ["Zn", 0.7266, 0.9822, 0.6737], ["O", 0.8656, 0.5946, 0.5385], ["Sr", 0.3743, 0.2297, 0.5174], ["O", 0.1259, 0.1968, 0.7463], ["Zn", 0.5927, 0.5493, 0.6865], ["O", 0.8433, 0.8, 0.9076], ["O", 0.755, 0.832, 0.6348], ["Zn", 0.2338, 0.298, 0.8194], ["Zn", 0.333, 0.3797, 0.3085], ["O", 0.2533, 0.1367, 0.9178], ["O", 0.0921, 0.8373, 0.3782], ["O", 0.6199, 0.2342, 0.7665], ["O", 0.1305, 0.6498, 0.9743], ["O", 0.4818, 0.6016, 0.5814], ["Zn", 0.1428, 0.7376, 0.5846], ["O", 0.1582, 0.0438, 0.3047], ["Zn", 0.7682, 0.3078, 0.061], ["O", 0.5602, 0.5049, 0.0452], ["Zn", 0.1932, 0.0865, 0.664], ["Zn", 0.8431, 0.9599, 0.9094], ["O", 0.902, 0.2845, 0.7697], ["O", 0.4969, 0.0056, 0.8428], ["Zn", 0.309, 0.802, 0.0505], ["Zn", 0.3575, 0.6249, 0.2465], ["Zn", 0.0313, 0.1097, 0.3575], ["O", 0.9899, 0.4312, 0.3797], ["O", 0.9975, 0.8376, 0.1438], ["O", 0.7898, 0.2737, 0.4229], ["O", 0.1068, 0.3903, 0.8792], ["O", 0.5006, 0.8199, 0.7074], ["O", 0.5051, 0.5854, 0.2928], ["O", 0.2115, 0.9058, 0.1036], ["O", 0.9109, 0.6404, 0.0459], ["Zn", 0.6886, 0.3663, 0.5186], ["Zn", 0.0398, 0.9043, 0.7313], ["O", 0.3893, 0.4205, 0.4504], ["Zn", 0.3543, 0.0593, 0.8387], ["Zn", 0.6064, 0.8244, 0.0956], ["Sr", 0.2773, 0.5047, 0.5831], ["O", 0.3495, 0.6599, 0.0904], ["Zn", 0.5283, 0.47, 0.1917], ["O", 0.5677, 0.7492, 0.9629]]}, "structure_after_r2scan": {"lattice_angstrom": [[12.331, 0.081, 0.188], [0.081, 12.401, -0.115], [0.188, -0.115, 12.041]], "sites_fractional": [["Zn", 0.0857, 0.8934, 0.9985], ["O", 0.7904, 0.1161, 0.624], ["Zn", 0.2205, 0.7215, 0.86], ["O", 0.3285, 0.3709, 0.9375], ["O", 0.8384, 0.7934, 0.3896], ["Zn", 0.394, 0.7068, 0.6896], ["O", 0.0767, 0.4218, 0.6157], ["Zn", 0.9788, 0.3125, 0.9064], ["Zn", 0.3661, 0.472, 0.8203], ["O", 0.3405, 0.348, 0.7033], ["O", 0.6788, 0.477, 0.4001], ["Zn", 0.0458, 0.4808, 0.7659], ["Zn", 0.5687, 0.382, 0.9399], ["Zn", 0.8664, 0.7497, 0.5484], ["O", 0.3311, 0.8272, 0.8945], ["O", 0.7189, 0.4346, 0.6572], ["Zn", 0.4707, 0.9774, 0.6757], ["Zn", 0.5978, 0.1229, 0.8779], ["O", 0.5583, 0.2798, 0.5565], ["Zn", 0.4864, 0.8475, 0.8689], ["O", 0.9159, 0.2372, 0.024], ["O", 0.7337, 0.0383, 0.8324], ["Zn", 0.0985, 0.4896, 0.2789], ["O", 0.3201, 0.7434, 0.3428], ["Zn", 0.3623, 0.2437, 0.0158], ["O", 0.0268, 0.2039, 0.5081], ["O", 0.0524, 0.4226, 0.1371], ["O", 0.7323, 0.3894, 0.9351], ["O", 0.3489, 0.0764, 0.6757], ["Zn", 0.5209, 0.496, 0.4379], ["Zn", 0.0233, 0.2777, 0.6556], ["Zn", 0.8458, 0.8077, 0.0879], ["O", 0.5248, 0.2322, 0.9844], ["Sr", 0.5449, 0.9797, 0.3601], ["O", 0.2526, 0.5031, 0.2496], ["O", 0.6989, 0.6312, 0.7689], ["Zn", 0.4829, 0.6329, 0.0143], ["Zn", 0.7769, 0.1874, 0.292], ["Zn", 0.8738, 0.1647, 0.5022], ["Zn", 0.6368, 0.1612, 0.6136], ["O", 0.5222, 0.4587, 0.8042], ["Zn", 0.7574, 0.7681, 0.7844], ["O", 0.5952, 0.0074, 0.5821], ["Zn", 0.0902, 0.322, 0.4302], ["Zn", 0.8547, 0.1331, 0.77], ["O", 0.2958, 0.7567, 0.5757], ["Zn", 0.1756, 0.689, 0.3611], ["Zn", 0.088, 0.1088, 0.8781], ["Zn", 0.8255, 0.4152, 0.3512], ["O", 0.696, 0.1983, 0.1522], ["Zn", 0.8191, 0.5547, 0.6817], ["O", 0.7192, 0.7395, 0.1482], ["Zn", 0.2867, 0.1425, 0.2954], ["Zn", 0.9677, 0.7597, 0.3092], ["Sr", 0.2698, 0.9229, 0.4459], ["O", 0.9995, 0.8033, 0.6125], ["Sr", 0.6845, 0.6693, 0.3354], ["O", 0.1315, 0.6115, 0.4924], ["O", 0.927, 0.0197, 0.435], ["O", 0.9643, 0.0249, 0.8144], ["Zn", 0.0007, 0.5282, 0.516], ["Zn", 0.6048, 0.8146, 0.5815], ["O", 0.8279, 0.9794, 0.071], ["O", 0.0711, 0.0501, 0.0248], ["O", 0.2281, 0.2772, 0.3751], ["O", 0.0846, 0.8211, 0.8556], ["Zn", 0.9704, 0.3013, 0.172], ["Zn", 0.5444, 0.2339, 0.144], ["Zn", 0.0211, 0.9233, 0.5036], ["Sr", 0.2119, 0.4892, 0.0413], ["O", 0.9385, 0.17, 0.2433], ["O", 0.3012, 0.6059, 0.7725], ["Zn", 0.5028, 0.3267, 0.709], ["Zn", 0.6944, 0.0335, 0.1428], ["O", 0.555, 0.7958, 0.4372], ["Zn", 0.9333, 0.0914, 0.0969], ["O", 0.5609, 0.96, 0.1532], ["Zn", 0.7436, 0.3389, 0.78], ["O", 0.8281, 0.4051, 0.1862], ["Zn", 0.4244, 0.7108, 0.4594], ["Zn", 0.9217, 0.5085, 0.1192], ["O", 0.4643, 0.3374, 0.2249], ["O", 0.9368, 0.584, 0.7843], ["O", 0.1362, 0.9616, 0.604], ["O", 0.7232, 0.0413, 0.3098], ["Zn", 0.0556, 0.6886, 0.1014], ["Zn", 0.1164, 0.9114, 0.233], ["Sr", 0.7284, 0.5976, 0.9682], ["Zn", 0.2224, 0.0657, 0.0768], ["O", 0.0598, 0.6437, 0.2539], ["O", 0.3194, 0.1623, 0.1406], ["O", 0.3805, 0.0736, 0.3983], ["Zn", 0.9805, 0.6929, 0.8899], ["Zn", 0.8153, 0.9407, 0.3654], ["Zn", 0.7259, 0.9815, 0.6753], ["O", 0.8629, 0.5978, 0.5333], ["Sr", 0.3745, 0.2326, 0.5198], ["O", 0.1254, 0.1959, 0.7473], ["Zn", 0.5924, 0.5493, 0.6891], ["O", 0.8433, 0.7996, 0.9078], ["O", 0.7514, 0.8306, 0.6391], ["Zn", 0.2337, 0.296, 0.8203], ["Zn", 0.3315, 0.3821, 0.3116], ["O", 0.2503, 0.1421, 0.9205], ["O", 0.0931, 0.8363, 0.3771], ["O", 0.62, 0.2336, 0.7664], ["O", 0.1271, 0.6472, 0.9673], ["O", 0.489, 0.6026, 0.5781], ["Zn", 0.1421, 0.7409, 0.5844], ["O", 0.1606, 0.0429, 0.3027], ["Zn", 0.7701, 0.3069, 0.0606], ["O", 0.562, 0.507, 0.0483], ["Zn", 0.1962, 0.0834, 0.6646], ["Zn", 0.8444, 0.9585, 0.9098], ["O", 0.8999, 0.282, 0.7685], ["O", 0.4956, 0.0061, 0.8447], ["Zn", 0.3092, 0.7975, 0.0494], ["Zn", 0.3589, 0.6227, 0.2435], ["Zn", 0.0343, 0.1132, 0.3578], ["O", 0.9886, 0.4301, 0.3805], ["O", 0.9974, 0.8361, 0.1435], ["O", 0.7914, 0.2742, 0.4242], ["O", 0.1045, 0.392, 0.8758], ["O", 0.4983, 0.8209, 0.7037], ["O", 0.5032, 0.5889, 0.2987], ["O", 0.2132, 0.9053, 0.1015], ["O", 0.9098, 0.6369, 0.046], ["Zn", 0.684, 0.3663, 0.5157], ["Zn", 0.0391, 0.9066, 0.7323], ["O", 0.3914, 0.4203, 0.4533], ["Zn", 0.3554, 0.0639, 0.8427], ["Zn", 0.6063, 0.8286, 0.0947], ["Sr", 0.2735, 0.5051, 0.5848], ["O", 0.3472, 0.6555, 0.0855], ["Zn", 0.5303, 0.4701, 0.1981], ["O", 0.5657, 0.7509, 0.9618]]}, "run_times": ["r²SCAN and HSE06 on the channel's crystal in our DFT code (4 atoms): 11 s on 16 vCPUs (Intel Xeon).", "melt, quench and vibrations of the glass with PET-MAD, 6 runs (136 atoms): 1,407 to 2,092 s each on 4 vCPUs (AMD EPYC, Intel Xeon).", "r²SCAN relaxation of the glass in our DFT code, 6 runs (136 atoms): 354 to 804 s each on 16 vCPUs (Intel Xeon).", "levels of the glass in our DFT code, once with HSE06 and twice with dielectric-dependent PBE0, 6 runs (136 atoms): 603 to 1,411 s each on 16 vCPUs (Intel Xeon).", "melt and quench of the insulator on the channel with PET-MAD, 10 runs (319 atoms): 986 to 1,556 s each on 16 vCPUs (AMD EPYC, Intel Xeon).", "r²SCAN relaxation of the stack in our DFT code, 10 runs (409 atoms): 447 to 1,388 s each on 16 vCPUs (Intel Xeon)."]}